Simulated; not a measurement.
{"molecule": "SiH3Me", "what": "How methylsilane ionises, takes up an electron and breaks into ions, in the gas", "formula": "CH6Si", "ligands": {"Me": "methyl"}, "about": "Each species is calculated as one molecule in vacuum, in its lowest form found. Molecules are chosen to fill series, and some have never been made.", "series": ["The ions of carbosilanes, in the gas", "The ions of MH3Me, in the gas", "The ions of SiMeX3, in the gas", "The ions of SiH3X, in the gas", "The ions of SiHₙMe, in the gas", "The ions of SiH₄₋ₙMeₙ, in the gas", "Ions by the loss of H from carbosilanes, in the gas", "Ions by the loss of H from MH3Me, in the gas", "Ions by the loss of X from SiMeX3, in the gas", "Ions by the loss of H from SiH3X, in the gas", "Ions by the loss of H from SiHₙMe, in the gas", "Ions by the loss of H from SiH₄₋ₙMeₙ, in the gas", "Ions by the loss of CH3 from carbosilanes, in the gas", "Ions by the loss of Me from MH3Me, in the gas", "Ions by the loss of Me from SiMeX3, in the gas", "Ions by the loss of X from SiH3X, in the gas", "Ions by the loss of Me from SiHₙMe, in the gas", "Ions by the loss of Me from SiH₄₋ₙMeₙ, in the gas"], "method": {"program": "PySCF 2.15.1, with density fitting. Our own code converges most of its orbitals, by direct minimisation, moves the atoms, and does some of its sums in a faster order.", "structures": "Relaxed in ωB97X-D3(BJ) and def2-TZVP (def2-SVP on C and H past 12 atoms), with core potentials beyond Kr, and with diffuse s and p functions for an anion. Differences of its forces gave the harmonic vibrations. Hirshfeld's charges and spins rest on spherical, spin-restricted Hartree–Fock atoms in their ground configurations, with fractional fillings.", "search": "A neutral's shapes, conformers and spins were searched with the learned potential OrbMol-v2, and then with DFT. Each ion was relaxed in its likely spins, first in def2-SVP, from the neutral's structure, from forms that the potential proposed and, with up to 8 atoms, from stretched and bent ones. It's the lowest form that any start reached, even if its bonds changed. Other isomers weren't searched for, and may lie lower.", "energies": "Differences of single points on those structures, with all electrons and scalar relativity (X2C), in x2c-TZVPPall with diffuse s, p and d functions (on H, x2c-TZVPall with a diffuse s). Each electronic state is the lowest found in ωB97X-D3(BJ), and the other methods start from it. Open shells are unrestricted, and so is a singlet where that was found to lower it. The main method is ωB97M-V, whose VV10 term is added after convergence, and B2GP-PLYP is a double hybrid. Each species has the spin that is lowest in ωB97M-V, unless all three other functionals put another lower. PBE0, and r²SCAN more so, tend to spread a hole or an extra electron too widely, which makes such ions too stable. An anion counts only if it holds its electron, in ωB97M-V and at its own structure, since the energy of one that doesn't depends on the basis.", "CCSD(T)": "On BHandHLYP's determinant of the same state, in x2c-QZVPPall with diffuse s to f functions (on H, x2c-TZVPPall with diffuse s and p). The empty orbitals are cut to the natural ones with fillings over about 10⁻⁴, and MP2 adds the rest. The valence is correlated, with the outer core of groups 1 to 12 and the filled d shell of groups 13 and 14. It isn't extrapolated to a complete basis.", "shared_terms": "Every method's value includes the same spin–orbit shift, from two-component X2C with Boettger's screening, in a split-valence basis, with 30% exact and 70% non-collinear Slater exchange, whose spin part is scaled where a transition metal's spin would otherwise change. In tests that scaling itself lowered a state by up to 0.14 eV (2% of an ionisation energy), and which states had it isn't recorded. The shift can also miss much of a degenerate level's lowering, which matters most in small radicals of heavy metals. Adiabatic values and thresholds are for 0 K, with the same unscaled zero-point energies. Vertical ones have none. An affinity is positive where the anion lies below the neutral.", "neutrals_whose_search_was_refined_in_PBE0-D3(BJ)_in_dft": ["SiH3Me", "SiH2Me", "SiH3", "CH3"]}, "checks_against_measurements": ["On 58 measured vertical ionisation energies of main-group molecules (all closed-shell, and mostly halides, hydrides and organics), ωB97M-V is off by a mean of 0.14 eV (1.3%), which passes the limit of 3% that was set beforehand, as do its trends. It had no case like this one, so this counts as unchecked.", "On 34 measured adiabatic ionisation energies of main-group molecules (mostly small hydrides, halides and alkyls, and none of Ga, In, Sn or Zn), ωB97M-V is off by a mean of 0.16 eV (1.6%), which passes the limit of 3% that was set beforehand, as do its trends. It had no case like this one, so this counts as unchecked.", "On 16 measured thresholds of dissociative ionisation (of halomethanes, three hydrides and three carbonyls), ωB97M-V is off by a mean of 0.25 eV (2.1%), which passes the limit of 3% that was set beforehand, as do its trends. It had no case like this one, so this counts as unchecked.", "Vertical affinities and the other thresholds have no check of their own."], "check_of_the_search": "120 of these molecules, of up to 25 atoms, were drawn at random and calculated again from other starts, with twice the search. Of 63 main-group ones, 59 kept their ionisation energies and adiabatic affinity within 0.05 eV (about 0.5% of an ionisation energy), and in 1 a value changed by over 0.2 eV or only one search found the ion. Of 57 with a transition metal, 54 kept their ionisation energies and adiabatic affinity within 0.05 eV (about 0.5% of an ionisation energy), and in none a value changed by over 0.2 eV or only one search found the ion.", "check_in_a_second_code": "Psi4 1.11 repeated ωB97M-V's single points for 56 small molecules drawn at random, from its own first guess and with no search for the electronic state. Of 99 adiabatic ionisation energies and affinities, 88 agree within 0.02 eV (about 0.2% of an ionisation energy, or 1% of an affinity), and 9 differ by over 0.1 eV. In 8 of those Psi4's total energies are the higher, as they would be if it stopped in a higher state. The median difference is 0.3 meV. ", "ionisation": {"vertical_ionisation_energy": {"eV": {"ωB97M-V": 11.69, "PBE0-D3(BJ)": 11.53, "r²SCAN-D4": 11.45, "B2GP-PLYP-D3(BJ)": 11.65, "CCSD(T)": 11.76}, "agreement": "They agree on its sign, and span 0.31 eV (3% of ωB97M-V's).", "of_which_eV": {"spin–orbit": -0.01}}, "adiabatic_ionisation_energy": {"eV": {"ωB97M-V": 10.42, "PBE0-D3(BJ)": 10.33, "r²SCAN-D4": 10.27, "B2GP-PLYP-D3(BJ)": 10.35, "CCSD(T)": 10.47}, "agreement": "They agree on its sign, and span 0.20 eV (2% of ωB97M-V's).", "of_which_eV": {"zero-point": -0.11, "spin–orbit": 0.0}}, "the_ion's_relaxation_from_the_neutral's_structure_in_ωB97M-V_eV": -1.16, "the_orbital_that_is_emptied_in_ωB97M-V": {"percent_on": {"C 2p": 51, "Si 3p": 24, "H 1s": 21}, "rms_radius_Å": 1.6, "without_that_electron_it_is_a": "doublet"}}, "attachment": {"notes": ["At the neutral's structure, SiH3Me⁻ isn't bound in these calculations, so no vertical affinity is given.", "No form of SiH3Me⁻ was found that holds its electron and lies less than 1 eV above SiH3Me, in ωB97X-D3(BJ) and without zero-point energy."]}, "breaking": {"a_threshold_is": "The least energy that an electron has to bring, for two parts at rest in their lowest forms. An ion can appear later than that, since no barrier or rate of breaking is calculated, and attachment happens only at the molecule's resonances, which aren't calculated either. A negative threshold means that the step gives out energy. To break a bond into neutrals or an ion pair, an electron usually has to excite the molecule first, which can take several eV more than the energy given. Only the breaks that are listed were calculated, and another, such as one within a ligand or the loss of H2 or HX, may need less.", "breaks": [{"parts": [{"species": "SiH2Me", "name": "dihydrido(methyl)silicon", "spins": {"SiH2Me": "doublet", "SiH2Me⁺": "singlet", "SiH2Me⁻": "singlet"}, "in_ωB97M-V_eV": {"adiabatic ionisation energy": 7.2, "adiabatic electron affinity": 1.17}}, {"species": "H", "name": "hydrogen atom", "spins": {"H": "doublet", "H⁺": "singlet", "H⁻": "singlet"}, "in_ωB97M-V_eV": {"adiabatic ionisation energy": 13.45, "adiabatic electron affinity": 0.76}}], "thresholds": [{"bond dissociation energy at 0 K": "SiH3Me → SiH2Me + H", "eV": {"ωB97M-V": 3.96, "PBE0-D3(BJ)": 3.73, "r²SCAN-D4": 3.74, "B2GP-PLYP-D3(BJ)": 3.85, "CCSD(T)": 3.94}, "agreement": "They agree on its sign, and span 0.23 eV (6% of ωB97M-V's).", "of_which_eV": {"zero-point": -0.27, "spin–orbit": 0.0}}, {"dissociative ionisation": "e⁻ + SiH3Me → SiH2Me⁺ + H + 2 e⁻", "eV": {"ωB97M-V": 11.17, "PBE0-D3(BJ)": 11.16, "r²SCAN-D4": 11.25, "B2GP-PLYP-D3(BJ)": 11.13, "CCSD(T)": 11.29}, "agreement": "They agree on its sign, and span 0.16 eV (1% of ωB97M-V's).", "of_which_eV": {"zero-point": -0.26, "spin–orbit": 0.0}, "dissociation_energy_of_SiH3Me⁺_into_these_in_ωB97M-V_eV": 0.75}, {"dissociative ionisation": "e⁻ + SiH3Me → SiH2Me + H⁺ + 2 e⁻", "eV": {"ωB97M-V": 17.42, "PBE0-D3(BJ)": 17.37, "r²SCAN-D4": 17.35, "B2GP-PLYP-D3(BJ)": 17.43, "CCSD(T)": 17.54}, "agreement": "They agree on its sign, and span 0.19 eV (1% of ωB97M-V's).", "of_which_eV": {"zero-point": -0.27, "spin–orbit": 0.0}, "dissociation_energy_of_SiH3Me⁺_into_these_in_ωB97M-V_eV": 7.0}, {"dissociative attachment": "e⁻ + SiH3Me → SiH2Me⁻ + H", "eV": {"ωB97M-V": 2.79, "PBE0-D3(BJ)": 2.72, "r²SCAN-D4": 2.77, "B2GP-PLYP-D3(BJ)": 2.86, "CCSD(T)": 2.81}, "agreement": "They agree on its sign, and span 0.14 eV (5% of ωB97M-V's).", "of_which_eV": {"zero-point": -0.32, "spin–orbit": 0.0}}, {"dissociative attachment": "e⁻ + SiH3Me → SiH2Me + H⁻", "eV": {"ωB97M-V": 3.2, "PBE0-D3(BJ)": 3.15, "r²SCAN-D4": 3.06, "B2GP-PLYP-D3(BJ)": 3.34, "CCSD(T)": 3.21}, "agreement": "They agree on its sign, and span 0.28 eV (9% of ωB97M-V's).", "of_which_eV": {"zero-point": -0.27, "spin–orbit": 0.0}}, {"ion pair": "e⁻ + SiH3Me → SiH2Me⁺ + H⁻ + e⁻", "eV": {"ωB97M-V": 10.4, "PBE0-D3(BJ)": 10.58, "r²SCAN-D4": 10.58, "B2GP-PLYP-D3(BJ)": 10.62, "CCSD(T)": 10.57}, "agreement": "They agree on its sign, and span 0.22 eV (2% of ωB97M-V's).", "of_which_eV": {"zero-point": -0.26, "spin–orbit": 0.0}}]}, {"parts": [{"species": "SiH3", "name": "silyl radical", "spins": {"SiH3": "doublet", "SiH3⁺": "singlet", "SiH3⁻": "singlet"}, "in_ωB97M-V_eV": {"adiabatic ionisation energy": 7.97, "adiabatic electron affinity": 1.45}}, {"species": "CH3", "name": "methyl radical", "spins": {"CH3": "doublet", "CH3⁺": "singlet", "CH3⁻": "singlet"}, "in_ωB97M-V_eV": {"adiabatic ionisation energy": 9.74, "adiabatic electron affinity": 0.05}}], "thresholds": [{"bond dissociation energy at 0 K": "SiH3Me → SiH3 + CH3", "eV": {"ωB97M-V": 3.82, "PBE0-D3(BJ)": 3.63, "r²SCAN-D4": 3.45, "B2GP-PLYP-D3(BJ)": 3.68, "CCSD(T)": 3.73}, "agreement": "They agree on its sign, and span 0.37 eV (10% of ωB97M-V's).", "of_which_eV": {"zero-point": -0.28, "spin–orbit": 0.0}}, {"dissociative ionisation": "e⁻ + SiH3Me → SiH3⁺ + CH3 + 2 e⁻", "eV": {"ωB97M-V": 11.79, "PBE0-D3(BJ)": 11.85, "r²SCAN-D4": 11.79, "B2GP-PLYP-D3(BJ)": 11.69, "CCSD(T)": 11.82}, "agreement": "They agree on its sign, and span 0.16 eV (1% of ωB97M-V's).", "of_which_eV": {"zero-point": -0.25, "spin–orbit": 0.0}, "dissociation_energy_of_SiH3Me⁺_into_these_in_ωB97M-V_eV": 1.37}, {"dissociative ionisation": "e⁻ + SiH3Me → SiH3 + CH3⁺ + 2 e⁻", "eV": {"ωB97M-V": 13.55, "PBE0-D3(BJ)": 13.62, "r²SCAN-D4": 13.6, "B2GP-PLYP-D3(BJ)": 13.45, "CCSD(T)": 13.54}, "agreement": "They agree on its sign, and span 0.17 eV (1% of ωB97M-V's).", "of_which_eV": {"zero-point": -0.23, "spin–orbit": 0.0}, "dissociation_energy_of_SiH3Me⁺_into_these_in_ωB97M-V_eV": 3.13}, {"dissociative attachment": "e⁻ + SiH3Me → SiH3⁻ + CH3", "eV": {"ωB97M-V": 2.37, "PBE0-D3(BJ)": 2.32, "r²SCAN-D4": 2.18, "B2GP-PLYP-D3(BJ)": 2.43, "CCSD(T)": 2.36}, "agreement": "They agree on its sign, and span 0.25 eV (11% of ωB97M-V's).", "of_which_eV": {"zero-point": -0.33, "spin–orbit": 0.0}}, {"dissociative attachment": "e⁻ + SiH3Me → SiH3 + CH3⁻", "eV": {"ωB97M-V": 3.76, "PBE0-D3(BJ)": 3.71, "r²SCAN-D4": 3.58, "B2GP-PLYP-D3(BJ)": 3.73, "CCSD(T)": 3.68}, "agreement": "They agree on its sign, and span 0.18 eV (5% of ωB97M-V's).", "of_which_eV": {"zero-point": -0.31, "spin–orbit": 0.0}}, {"ion pair": "e⁻ + SiH3Me → SiH3⁺ + CH3⁻ + e⁻", "eV": {"ωB97M-V": 11.74, "PBE0-D3(BJ)": 11.93, "r²SCAN-D4": 11.92, "B2GP-PLYP-D3(BJ)": 11.74, "CCSD(T)": 11.77}, "agreement": "They agree on its sign, and span 0.19 eV (2% of ωB97M-V's).", "of_which_eV": {"zero-point": -0.28, "spin–orbit": 0.0}}]}], "notes": ["In ωB97M-V the lowest dissociative ionisation here is e⁻ + SiH3Me → SiH2Me⁺ + H + 2 e⁻, at 11.17 eV. It's the lowest in the other methods too.", "In ωB97M-V the lowest dissociative attachment here is e⁻ + SiH3Me → SiH3⁻ + CH3, at 2.37 eV. It's the lowest in the other methods too."]}, "structures": [{"species": "SiH3Me", "spin": "singlet", "in_ωB97X-D3(BJ)": {"parts": [{"part": "Si", "count": 1, "Hirshfeld_charge_e": 0.3}, {"part": "H", "count": 3, "distances_Å": {"Si–H": 1.486}, "Hirshfeld_charge_e": -0.08}, {"part": "Me", "count": 1, "distances_Å": {"Si–C": 1.872}, "Hirshfeld_charge_e": -0.08}], "angles_degrees": {"C–Si–H": [111], "H–Si–H": [108]}, "zero_point_energy_eV": 1.672, "harmonic_wavenumbers_cm⁻¹": "201 523 523 715 891 891 959 970 971 1303 1469 1469 2240 2240 2244 3066 3149 3149", "atoms_Å": "Si 0.000 0.000 0.000; H 0.835 -1.144 -0.448; H -0.950 0.339 -1.091; H -0.786 -0.433 1.185; C 1.073 1.475 0.423; H 1.773 1.229 1.225; H 1.652 1.795 -0.447; H 0.461 2.318 0.752"}}, {"species": "SiH3Me⁺", "spin": "doublet", "⟨S²⟩_in_ωB97M-V": 0.75, "starts_relaxed": {"by the learned potential": 20, "by DFT": 9}, "in_ωB97X-D3(BJ)": {"parts": [{"part": "Si", "count": 1, "Hirshfeld_charge_e": 0.6, "Hirshfeld_spin": 0.26}, {"part": "H", "count": 3, "distances_Å": {"Si–H": 1.47}, "Hirshfeld_charge_e": 0.0, "Hirshfeld_spin": 0.02}, {"part": "Me", "count": 1, "distances_Å": {"Si–C": 2.235}, "Hirshfeld_charge_e": 0.39, "Hirshfeld_spin": 0.67}], "angles_degrees": {"C–Si–H": [97, 98], "H–Si–H": [118]}, "zero_point_energy_eV": 1.563, "harmonic_wavenumbers_cm⁻¹": "160 309 326 333 437 442 853 940 941 1135 1399 1403 2295 2349 2351 3065 3234 3239", "atoms_Å": "Si 0.000 0.000 0.000; H -1.019 -0.992 -0.375; H -0.317 0.950 1.075; H 0.984 0.403 -1.014; C 1.315 -1.371 1.177; H 2.063 -0.626 1.444; H 1.551 -2.080 0.385; H 0.586 -1.665 1.931"}}], "run_times": ["ωB97X-D3(BJ) relaxations of a neutral species, with its vibrations, and its single points in four functionals and with spin–orbit coupling, and its ions at that structure, its Hartree–Fock orbitals and its dipole in small fields, in PySCF, 5 runs (1 to 8 atoms): 6 to 133 s each on 4 vCPUs (AMD EPYC, Intel Xeon).", "CCSD(T) in a quadruple-zeta basis, in PySCF, 14 runs (1 to 8 atoms): 4 to 63 s each on 4 vCPUs (AMD EPYC, Intel Xeon).", "search over the ions' shapes, conformers and spins, with the learned potential OrbMol-v2, 4 runs (4 to 8 atoms): 14 to 35 s each on 4 vCPUs (AMD EPYC, Intel Xeon).", "ωB97X-D3(BJ) relaxations of a cation, with its vibrations, and its single points in four functionals and with spin–orbit coupling, in PySCF, 5 runs (1 to 8 atoms): 4 to 208 s each on 4 vCPUs (AMD EPYC).", "ωB97X-D3(BJ) relaxations of an anion, in PySCF (8 atoms): 152 s on 4 vCPUs (AMD EPYC).", "ωB97X-D3(BJ) relaxations of an anion, with its vibrations, and its single points in four functionals and with spin–orbit coupling, in PySCF, 4 runs (1 to 7 atoms): 4 to 136 s each on 4 vCPUs (AMD EPYC)."]}